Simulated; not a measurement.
{"formula": "Li2CdSiO4", "space_group": "Pnma", "property": "Bader charges", "method": {"name": "r²SCAN, with Bader's analysis of the density", "program": "our DFT code", "known_error": "In our tests on over 100 crystals, our DFT code's and VASP's mean charges of an element differed by 0.01 e in the median, and by about 0.3 e at most, in perchlorates, where our DFT code's match a calculation with all the electrons."}, "notes": ["A Bader charge is not an oxidation state: in a salt it's usually smaller, and in an alloy it also counts how the atoms share the space.", "Our own script averages the atoms' charges, and gives any maximum of the density on a bond between two like atoms of a non-metal or metalloid to those atoms.", "The remaining notes are on the crystal's structure and ground state.", "The gap in r²SCAN is typically 20 to 30% too narrow, by our tests."], "structure": {"cell": {"a": 10.64, "b": 6.498, "c": 5.102}, "sites": [["Li", "8d", 0.0881, 0.0001, 0.1718], ["Cd", "4c", 0.1607, 0.25, 0.6719], ["Si", "4c", 0.3423, 0.25, 0.1659], ["O", "4c", 0.1913, 0.25, 0.2403], ["O", "4c", 0.3553, 0.25, 0.8462], ["O", "8d", 0.0895, 0.5472, 0.7909]], "relaxed_in": "r²SCAN", "starting_structure": "a calculated one from the Materials Project"}, "values": {"mean_charges_e": {"Li": 0.9, "Cd": 1.28, "Si": 3.3, "O": -1.59}, "mean_basin_volumes_Å3": {"Li": 3.0, "Cd": 16.2, "Si": 2.8, "O": 15.8}}, "ground_state": {"method": "r²SCAN", "program": "our DFT code", "energy_above_hull_meV_per_atom": 0, "magnetic_order": "none"}, "run_times": {"this_property": ["Our DFT code, r²SCAN single point with Bader charges (32 atoms, 108 k-points): 12 s on 16 vCPUs (AMD EPYC)."]}}